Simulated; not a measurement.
{"formula": "RhPt4", "space_group": "I4/m", "property": "optical response and colour of a metal", "method": {"name": "r²SCAN", "program": "dft", "known_error": "In our tests on 21 metals, its reflectance near 633 nm missed the measured one by 4 percentage points in the median, but by 19 to 28 in copper, TiN and AuAl₂, and in an earlier test by 38 in VN."}, "notes": ["The spectrum is that of independent particles, without local fields or spin–orbit coupling. The free electrons' damping isn't calculated, but taken as 0.1 eV. The transitions between bands are smeared by 0.1 eV, and their lifetimes, which would smooth peaks and dips, are left out.", "A reflectance is a flat surface's at normal incidence, and the colour is that of its mirror reflection in daylight. They and ε are means over polarisations. The film is free-standing and has that mean ε, and the sunlight is AM1.5G. The sphere is far smaller than the wavelength, and a value for a range is a mean over photon energy.", "These are the figures of the magnetic order that is given, and can change much with that order. The plasma energy and colour can be far off if the moments are false.", "The lowest plasmon is taken as the first energy at which ε₁ rises through zero with an ε₂ under 2, or under 5 if that zero is sharp.", "The remaining notes are on the crystal's structure and ground state.", "The magnetic orders were compared without spin–orbit coupling, which is strong on Rh, and can change which is lowest.", "r²SCAN can give a metal moments that are too large, or that the real one lacks, and can choose the wrong order."], "values": {"unscreened_plasma_energy_of_free_electrons_eV": 7.43, "polarisation_of_plasmon_and_onset": "none, as they are those of the mean ε", "lowest_plasmon_eV": null, "interband_onset_eV": null, "reflectance_percent": {"450 nm": 73, "550 nm": 76, "633 nm": 77, "650 nm": 78}, "permittivity_at_633_nm": {"ε1": -24, "ε2": 25}, "interband_ε2": {"0.5 eV": 145, "0.75 eV": 71, "1 eV": 53, "1.25 eV": 41, "1.5 eV": 34, "2 eV": 24, "3 eV": 12, "5 eV": 4.4}, "plasmonic_quality_−ε1/ε2_at_633_nm": 0.96, "colour_CIELAB": {"L*": 90, "a*": 0, "b*": 2, "C*": 2}, "sunlight_absorbed_by_an_opaque_piece_percent": 20, "daylight_through_a_10_nm_film_percent": 15, "width_of_hyperbolic_range_eV": 0.0, "absorption_of_a_small_sphere_in_water_um2_per_um3": {"400 to 700 nm": 9.9, "700 to 1350 nm": 2.0}, "mean_interband_ε2_from_800_to_2500_nm": 60}, "structure": {"cell": {"a": 6.2, "c": 3.917}, "sites": [["Rh", "2a", 0, 0, 0], ["Pt", "8h", 0.2011, 0.3985, 0]], "relaxed_in": "r²SCAN", "starting_structure": "a calculated one from the Alexandria database"}, "ground_state": {"method": "r²SCAN", "program": "dft", "energy_above_hull_meV_per_atom": 0, "magnetic_order": "ferromagnetic"}, "notes_on_the_results": {"notes": ["The free electrons' plasma energy is 7.43 eV (7.4 across c and 7.5 along c). The mean ε₁ first rises through zero at 6.56 eV, but with an ε₂ of 3.3 that is too damped to count as a plasmon. With such a loss a zero counts only if its width is under a fifth of its energy, and this one's width is 4.41 eV. The mean ε has no plasmon up to 24 eV.", "The mean ε₂ of the transitions between bands is already over 1 at 0.3 eV, the lowest energy that is looked at, so no onset is given.", "The absorption of a small sphere of it in water has no strong, clear peak between 0.5 and 5 eV, but rises to 119 μm² per μm³ by 5 eV. The sphere's plasmon needs ε₁ near −3.5 and a small ε₂.", "From 6.55 eV to 6.63 eV, ε₁ is negative for one polarisation and positive for another. But to count as hyperbolic it has to be larger in size than ε₂ in both, and no such range is 0.05 eV wide. Within that stretch it comes nearest at 6.58 eV, where ε is 0.06 + 3.3i across c and −0.05 + 3.4i along c."]}, "run_times": {"this_property": ["r²SCAN single point with independent-particle optics (5 atoms, 1,215 k-points, 49 empty bands, spin-polarised): 41 min on 4 vCPUs (AMD EPYC)."]}}